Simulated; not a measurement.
{"series": "Core levels after a step on bare TiN(100): HfL₄ dissociates at its bond to L", "what_changes": "the ligand L", "about": "These values are gathered from the members' own records, and the series may have further members that aren't given here. A pair of members is compared in the methods that have both. The methods disagree on it if two put it in opposite orders, each by more than any stated margin, and it's otherwise too close to tell if one is within that margin. Signs are counted likewise. A percentage is null where the mean size is within the margin. Agreement between methods doesn't show that they're right.", "quantities": [{"quantity": "Hf 4f7/2 binding energy from the Fermi level, in eV", "methods_and_checks": ["Plane-wave PAW DFT in VASP 6.6.1, as the difference of total energies with and without a core hole, corrected on a surface for the hole's periodic images. Each functional takes the same structure, which r²SCAN+rVV10 in our DFT code relaxed, mostly from a learned potential's proposal. Each element's binding energies are tied to one measured line, so the functionals' agreement on their size shows little, and it's their changes between members that test them. The runs have a frozen core, and on our test molecules r²SCAN's 2p shifts of Al, Si, P and S were on average 6 to 7% larger than all-electron PySCF's, by up to 0.6 eV, and some metals' were off by as large a share or more. A small shift whose initial- and final-state parts nearly cancel can be off by a larger one. A member with unlike atoms of an element gives the sort that its note names. Unless the quantity names an element, that atom can be of another element from one member to the next, as the one that binds comes first. Outside metals each face has its own zero, its vacuum level, so a change of binding energy between faces includes that of their potentials, and spectra wouldn't show it as it stands. Members can differ in their site and coverage, and their own records have the known errors."], "members": [{"member": "Cl", "note": "4f7/2 of Hf in Cl3Hf, bonded to 3 Cl, and to N of the surface; its own record has a doubt; its sort is unchecked against measurements", "r²SCAN": 15.93, "RPBE": 15.79, "PBEsol": 15.72}, {"member": "NEtMe", "note": "4f7/2 of Hf in C9H24HfN3, bonded to 3 N, and to N of the surface; its sort is unchecked against measurements", "r²SCAN": 15.77, "RPBE": 15.61, "PBEsol": 15.49}, {"member": "NMe₂", "note": "4f7/2 of Hf in C6H18HfN3, bonded to 3 N, and to N of the surface; its own record has a doubt; its sort is unchecked against measurements", "r²SCAN": 15.53, "RPBE": 15.39, "PBEsol": 15.27}], "agreement": {"margin": 0.1, "all methods": {"on_each_member's_sign": {"agree": 3, "disagree": 0}, "on_each_pair's_order": {"agree": 3, "disagree": 0}}, "RPBE against r²SCAN": {"on_each_member's_sign": {"agree": 3, "disagree": 0}, "on_each_pair's_order": {"agree": 3, "disagree": 0}, "mean_difference": -0.147, "mean_absolute_difference_as_percent_of_the_mean_size": 0.9, "mean_absolute_difference_in_changes_between_members_as_percent_of_their_mean_size": 5.0}, "PBEsol against r²SCAN": {"on_each_member's_sign": {"agree": 3, "disagree": 0}, "on_each_pair's_order": {"agree": 3, "disagree": 0}, "mean_difference": -0.25, "mean_absolute_difference_as_percent_of_the_mean_size": 1.6, "mean_absolute_difference_in_changes_between_members_as_percent_of_their_mean_size": 17.5}}}, {"quantity": "shift from the substrate's own line, of a surface atom that the species has changed, in eV", "methods_and_checks": ["Plane-wave PAW DFT in VASP 6.6.1, as the difference of total energies with and without a core hole, corrected on a surface for the hole's periodic images. Each functional takes the same structure, which r²SCAN+rVV10 in our DFT code relaxed, mostly from a learned potential's proposal. Each element's binding energies are tied to one measured line, so the functionals' agreement on their size shows little, and it's their changes between members that test them. The runs have a frozen core, and on our test molecules r²SCAN's 2p shifts of Al, Si, P and S were on average 6 to 7% larger than all-electron PySCF's, by up to 0.6 eV, and some metals' were off by as large a share or more. A small shift whose initial- and final-state parts nearly cancel can be off by a larger one. A member with unlike atoms of an element gives the sort that its note names. Unless the quantity names an element, that atom can be of another element from one member to the next, as the one that binds comes first. Outside metals each face has its own zero, its vacuum level, so a change of binding energy between faces includes that of their potentials, and spectra wouldn't show it as it stands. Members can differ in their site and coverage, and their own records have the known errors."], "members": [{"member": "Cl", "note": "2p3/2 of surface Ti bonded to 5 N, and to Cl of the species; the mean of 3 at 0.01 and 1 at 0.53 in r²SCAN; its own record has a doubt; its sort is unchecked against measurements", "r²SCAN": 0.14, "RPBE": 0.11, "PBEsol": 0.11}, {"member": "NEtMe", "note": "2p3/2 of surface Ti bonded to 5 N, and to N of the species; the mean of 2 at -0.10 and 1 at 0.52 in r²SCAN; its sort is unchecked against measurements", "r²SCAN": 0.11, "RPBE": 0.07, "PBEsol": 0.06}, {"member": "NMe₂", "note": "2p3/2 of surface Ti bonded to 5 N, and to N of the species; the mean of 2 at -0.04 and 1 at 0.51 in r²SCAN; its own record has a doubt; its sort is unchecked against measurements", "r²SCAN": 0.14, "RPBE": 0.1, "PBEsol": 0.09}], "agreement": {"margin": 0.1, "all methods": {"on_each_member's_sign": {"agree": 1, "disagree": 0, "too_close_to_tell": 2}, "on_each_pair's_order": {"agree": 0, "disagree": 0, "too_close_to_tell": 3}}, "RPBE against r²SCAN": {"on_each_member's_sign": {"agree": 1, "disagree": 0, "too_close_to_tell": 2}, "on_each_pair's_order": {"agree": 0, "disagree": 0, "too_close_to_tell": 3}, "mean_difference": -0.0367, "mean_absolute_difference_as_percent_of_the_mean_size": 28.2, "mean_absolute_difference_in_changes_between_members_as_percent_of_their_mean_size": null}, "PBEsol against r²SCAN": {"on_each_member's_sign": {"agree": 1, "disagree": 0, "too_close_to_tell": 2}, "on_each_pair's_order": {"agree": 0, "disagree": 0, "too_close_to_tell": 3}, "mean_difference": -0.0433, "mean_absolute_difference_as_percent_of_the_mean_size": 33.3, "mean_absolute_difference_in_changes_between_members_as_percent_of_their_mean_size": null}}}, {"quantity": "N 1s binding energy from the Fermi level, in eV", "methods_and_checks": ["Plane-wave PAW DFT in VASP 6.6.1, as the difference of total energies with and without a core hole, corrected on a surface for the hole's periodic images. Each functional takes the same structure, which r²SCAN+rVV10 in our DFT code relaxed, mostly from a learned potential's proposal. Each element's binding energies are tied to one measured line, so the functionals' agreement on their size shows little, and it's their changes between members that test them. The runs have a frozen core, and on our test molecules r²SCAN's 2p shifts of Al, Si, P and S were on average 6 to 7% larger than all-electron PySCF's, by up to 0.6 eV, and some metals' were off by as large a share or more. A small shift whose initial- and final-state parts nearly cancel can be off by a larger one. A member with unlike atoms of an element gives the sort that its note names. Unless the quantity names an element, that atom can be of another element from one member to the next, as the one that binds comes first. Outside metals each face has its own zero, its vacuum level, so a change of binding energy between faces includes that of their potentials, and spectra wouldn't show it as it stands. Members can differ in their site and coverage, and their own records have the known errors."], "members": [{"member": "NEtMe", "note": "1s of N in C3H8N, bonded to 2 C, and to Ti of the surface; its own record has a doubt; its sort is unchecked against measurements. With a hole in every cell the work function is under 2 eV, so the species probably draws too many electrons.", "r²SCAN": 397.98, "RPBE": 397.93, "PBEsol": 398.04}, {"member": "NMe₂", "note": "1s of N in C2H6N, bonded to 2 C, and to Ti of the surface; its own record has a doubt; its sort is unchecked against measurements. With a hole in every cell the work function is under 2 eV, so the species probably draws too many electrons.", "r²SCAN": 398.01, "RPBE": 397.96, "PBEsol": 398.07}], "agreement": {"margin": 0.1, "all methods": {"on_each_member's_sign": {"agree": 2, "disagree": 0}, "on_each_pair's_order": {"agree": 0, "disagree": 0, "too_close_to_tell": 1}}, "RPBE against r²SCAN": {"on_each_member's_sign": {"agree": 2, "disagree": 0}, "on_each_pair's_order": {"agree": 0, "disagree": 0, "too_close_to_tell": 1}, "mean_difference": -0.05, "mean_absolute_difference_as_percent_of_the_mean_size": 0.0, "mean_absolute_difference_in_changes_between_members_as_percent_of_their_mean_size": null}, "PBEsol against r²SCAN": {"on_each_member's_sign": {"agree": 2, "disagree": 0}, "on_each_pair's_order": {"agree": 0, "disagree": 0, "too_close_to_tell": 1}, "mean_difference": 0.06, "mean_absolute_difference_as_percent_of_the_mean_size": 0.0, "mean_absolute_difference_in_changes_between_members_as_percent_of_their_mean_size": null}}}, {"quantity": "C 1s binding energy from the Fermi level, in eV", "methods_and_checks": ["Plane-wave PAW DFT in VASP 6.6.1, as the difference of total energies with and without a core hole, corrected on a surface for the hole's periodic images. Each functional takes the same structure, which r²SCAN+rVV10 in our DFT code relaxed, mostly from a learned potential's proposal. Each element's binding energies are tied to one measured line, so the functionals' agreement on their size shows little, and it's their changes between members that test them. The runs have a frozen core, and on our test molecules r²SCAN's 2p shifts of Al, Si, P and S were on average 6 to 7% larger than all-electron PySCF's, by up to 0.6 eV, and some metals' were off by as large a share or more. A small shift whose initial- and final-state parts nearly cancel can be off by a larger one. A member with unlike atoms of an element gives the sort that its note names. Unless the quantity names an element, that atom can be of another element from one member to the next, as the one that binds comes first. Outside metals each face has its own zero, its vacuum level, so a change of binding energy between faces includes that of their potentials, and spectra wouldn't show it as it stands. Members can differ in their site and coverage, and their own records have the known errors."], "members": [{"member": "NEtMe", "note": "1s of C in C9H24HfN3, bonded to 3 H and N; its own record has a doubt; its sort is unchecked against measurements. With a hole in every cell the work function is under 2 eV, so the species probably draws too many electrons.", "r²SCAN": 286.72, "RPBE": 286.59, "PBEsol": 286.51}, {"member": "NMe₂", "note": "1s of C in C6H18HfN3, bonded to 3 H and N; its own record has a doubt; its sort is unchecked against measurements. With a hole in every cell the work function is under 2 eV, so the species probably draws too many electrons.", "r²SCAN": 286.72, "RPBE": 286.59, "PBEsol": 286.5}], "agreement": {"margin": 0.1, "all methods": {"on_each_member's_sign": {"agree": 2, "disagree": 0}, "on_each_pair's_order": {"agree": 0, "disagree": 0, "too_close_to_tell": 1}}, "RPBE against r²SCAN": {"on_each_member's_sign": {"agree": 2, "disagree": 0}, "on_each_pair's_order": {"agree": 0, "disagree": 0, "too_close_to_tell": 1}, "mean_difference": -0.13, "mean_absolute_difference_as_percent_of_the_mean_size": 0.0, "mean_absolute_difference_in_changes_between_members_as_percent_of_their_mean_size": null}, "PBEsol against r²SCAN": {"on_each_member's_sign": {"agree": 2, "disagree": 0}, "on_each_pair's_order": {"agree": 0, "disagree": 0, "too_close_to_tell": 1}, "mean_difference": -0.215, "mean_absolute_difference_as_percent_of_the_mean_size": 0.1, "mean_absolute_difference_in_changes_between_members_as_percent_of_their_mean_size": null}}}]}